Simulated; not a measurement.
{"material": "amorphous B₂Ca₂O₅ on monolayer WSe₂", "family": "amorphous insulators on monolayer channels", "design": {"channel": "WSe2", "host": "B", "guest": "Ca", "share": 0.5, "nitrogen": 0}, "what": "one periodic stack of amorphous B₂Ca₂O₅ and monolayer WSe₂, with two interfaces", "formula": "Ca32W12B32H8O84Se24", "method": "A stack is periodic, with one perfect trigonal prismatic sheet of 12 formula units between the two faces of a film of the insulator. The film was melted and quenched alone by the learned potential PET-MAD, with every mass set to 25 u, and four hydrogens on each face, which extra anions balance (two H₂O in an oxide). Restraints kept it within 21 Å, the anions apart, and each hydrogen on an anion near its face. That potential, with D3's dispersion, laid the sheet on the film and set the stack's height. Then r²SCAN+rVV10 relaxed its atoms for up to about eight steps at Γ, and r²SCAN at one other k-point lined up the sheet and the film's middle by the potentials at their atoms. The insulator's edges are medians over 6 cells of the glass alone, which PET-MAD quenched and r²SCAN relaxed. They are from PBE0 with 1/ε∞ of exact exchange, in one snapshot of PET-MAD's zero-point and 300 K vibrations. The sheet is cut from the 2H crystal, as r²SCAN+rVV10 relaxes that. Its edges are the free sheet's in HSE06, each moved as spin–orbit coupling moves r²SCAN's. The code is our DFT code, but for the crystal, the spin–orbit shifts and the glass's ε∞, which are VASP's.", "check_against_measurements": {"summary": "This method failed its check, against 20 barriers for holes by photoemission on MoS₂ and WS₂ of one or more layers. A change of insulator was 1.31 eV off (root mean square), where 0.5 was allowed and predicting no change gives 1.28. The values were 1.0 eV off, and the worst, one each of TiO₂ and ZnO, 2.5 eV. Three changes of channel on silica were 0.95 eV off, against 0.57. Six conduction edges by internal photoemission were from 0.4 eV too low to 1.4 eV too high. These figures are from before hydrogen was tethered to the anions in the melt. The channel's gap, which the barrier for electrons subtracts, is unchecked, as are the density, the permittivity and the bonds.", "properties": {}}, "caveats": ["The barriers rest on the dipoles of the film's faces, which the potential and the assumed amount of hydrogen set, and the standard errors leave that out. The potential feels no long-range field, and nothing keeps a film unpolarised. So a stack's barriers are for the film's middle, between faces whose own can differ by 2 eV. An insulator that is grown on a sheet may meet it quite differently, and its screening of the sheet's gap isn't included.", "A stack has a gap if r²SCAN gives it over 0.3 eV at its one k-point. The others are averaged in, and the mean is unsound if they are the majority.", "By our own rule, a cell is partly crystallised if its cations' strongest Bragg peak is over half a perfect crystal's. Glassy ones have 0.15 to 0.4 of it, and some lie between.", "The hybrid's gaps of these glasses can miss those of real films by about 2 eV either way. Silica's is 9.9 eV against a measured 8.9 (Afanas'ev and Stesmans, 2000).", "The quick quench leaves defects in some films, such as molecules of water, or silicon with under four anions."], "this_stack": {"electron_barrier_ev": 2.686, "hole_barrier_ev": 2.797, "r2scan_gap_at_one_k_point_ev": 2.138}, "mean_of_all_stacks": {"electron_barrier_ev": 2.714, "hole_barrier_ev": 2.768, "percent_with_a_gap": 100.0}, "partly_crystallised": false, "strongest_bragg_peak_of_the_cations": 0.133, "closest_pair_across_without_hydrogen": {"atoms": "Se–O", "angstrom": 3.06}, "hydrogens_on_no_anion": 0, "oxygens_with_two_or_more_hydrogens": 1, "quench_ps": 15.0, "structure_from_learned_potential": {"lattice_angstrom": [[11.424, 0.0, 0.0], [-5.712, 9.894, 0.0], [0.0, 0.0, 26.901]], "sites_fractional": [["W", 0.1629, 0.6597, 0.0541], ["Se", 0.8306, 0.3278, 0.9919], ["Se", 0.8301, 0.3272, 0.1158], ["W", 0.3306, 0.9942, 0.0545], ["Se", 0.997, 0.6607, 0.9924], ["Se", 0.9963, 0.6594, 0.1163], ["W", 0.1613, 0.1602, 0.0544], ["Se", 0.8316, 0.8273, 0.9913], ["Se", 0.8282, 0.8264, 0.1154], ["W", 0.3292, 0.4934, 0.0529], ["Se", 0.9973, 0.1607, 0.9917], ["Se", 0.9948, 0.1599, 0.1161], ["W", 0.4968, 0.8264, 0.0532], ["Se", 0.1626, 0.4938, 0.9917], ["Se", 0.1639, 0.4933, 0.1156], ["W", 0.4971, 0.3272, 0.0538], ["Se", 0.1617, 0.9927, 0.994], ["Se", 0.1629, 0.9939, 0.1164], ["W", 0.6648, 0.6601, 0.0526], ["Se", 0.3291, 0.3254, 0.9919], ["Se", 0.3292, 0.328, 0.1148], ["W", 0.8308, 0.9937, 0.0533], ["Se", 0.4965, 0.6597, 0.9911], ["Se", 0.4984, 0.6592, 0.1138], ["W", 0.6639, 0.1615, 0.0537], ["Se", 0.3292, 0.8272, 0.9923], ["Se", 0.331, 0.8268, 0.1155], ["W", 0.8301, 0.4938, 0.0539], ["Se", 0.4961, 0.16, 0.9925], ["Se", 0.4978, 0.1613, 0.1158], ["W", 0.995, 0.8257, 0.0546], ["Se", 0.6634, 0.4925, 0.9912], ["Se", 0.6634, 0.4941, 0.1154], ["W", 0.9965, 0.3267, 0.0539], ["Se", 0.6636, 0.9941, 0.9917], ["Se", 0.6636, 0.9936, 0.1151], ["Ca", 0.2677, 0.2725, 0.6521], ["Ca", 0.5715, 0.1356, 0.5134], ["B", 0.095, 0.9824, 0.6724], ["B", 0.691, 0.2212, 0.6233], ["O", 0.3158, 0.8413, 0.6728], ["O", 0.6619, 0.3873, 0.2474], ["O", 0.3792, 0.8455, 0.8347], ["Ca", 0.2692, 0.3434, 0.4175], ["B", 0.7055, 0.3708, 0.4652], ["O", 0.2705, 0.1079, 0.5893], ["B", 0.4188, 0.5905, 0.4544], ["B", 0.3802, 0.1311, 0.8676], ["O", 0.1924, 0.6628, 0.6139], ["O", 0.4318, 0.4023, 0.5878], ["Ca", 0.7505, 0.1144, 0.4011], ["O", 0.1064, 0.3027, 0.623], ["Ca", 0.6691, 0.433, 0.5834], ["Ca", 0.879, 0.8121, 0.5802], ["O", 0.2363, 0.7234, 0.5282], ["Ca", 0.2858, 0.9639, 0.2871], ["O", 0.2225, 0.0289, 0.6902], ["O", 0.8521, 0.6019, 0.258], ["Ca", 0.8445, 0.0774, 0.6584], ["B", 0.7741, 0.0143, 0.5201], ["O", 0.3784, 0.8771, 0.5888], ["B", 0.5002, 0.5267, 0.742], ["Ca", 0.7028, 0.3097, 0.716], ["B", 0.3202, 0.8941, 0.8104], ["B", 0.9577, 0.4799, 0.7408], ["O", 0.7556, 0.8644, 0.6361], ["O", 0.3471, 0.2158, 0.8462], ["O", 0.7755, 0.7628, 0.3495], ["O", 0.0621, 0.5782, 0.7162], ["O", 0.0273, 0.6944, 0.4602], ["O", 0.0855, 0.9496, 0.3922], ["O", 0.0493, 0.8217, 0.2768], ["Ca", 0.1225, 0.7943, 0.7174], ["B", 0.9219, 0.2154, 0.2641], ["Ca", 0.5927, 0.9511, 0.8696], ["O", 0.6218, 0.3754, 0.5003], ["O", 0.829, 0.4931, 0.4556], ["O", 0.0888, 0.2162, 0.481], ["Ca", 0.4028, 0.4855, 0.2392], ["O", 0.9722, 0.3206, 0.4434], ["O", 0.4293, 0.4235, 0.7743], ["O", 0.8615, 0.634, 0.5279], ["O", 0.0929, 0.9488, 0.5293], ["B", 0.0079, 0.3565, 0.3911], ["O", 0.5841, 0.0944, 0.352], ["O", 0.589, 0.2048, 0.5911], ["B", 0.3854, 0.715, 0.2672], ["Ca", 0.871, 0.6368, 0.385], ["O", 0.4669, 0.1859, 0.2793], ["O", 0.2474, 0.2723, 0.2633], ["O", 0.687, 0.4576, 0.3546], ["O", 0.093, 0.4969, 0.5506], ["Ca", 0.8867, 0.1907, 0.7994], ["O", 0.3657, 0.9541, 0.5069], ["O", 0.8142, 0.9228, 0.528], ["B", 0.4772, 0.9903, 0.3735], ["O", 0.562, 0.2488, 0.7832], ["B", 0.8513, 0.6144, 0.7835], ["O", 0.4228, 0.6985, 0.2183], ["O", 0.3, 0.5067, 0.4766], ["O", 0.6589, 0.1272, 0.661], ["O", 0.8011, 0.7611, 0.4361], ["O", 0.6649, 0.0101, 0.5404], ["O", 0.8651, 0.5008, 0.77], ["Ca", 0.222, 0.3901, 0.5528], ["B", 0.4237, 0.794, 0.4293], ["B", 0.9742, 0.688, 0.285], ["O", 0.6668, 0.1243, 0.8123], ["O", 0.5643, 0.743, 0.8631], ["O", 0.2897, 0.1499, 0.4145], ["O", 0.9266, 0.1166, 0.2818], ["B", 0.7961, 0.8298, 0.394], ["O", 0.7741, 0.599, 0.8241], ["B", 0.2951, 0.7905, 0.6283], ["O", 0.294, 0.0207, 0.896], ["Ca", 0.568, 0.5686, 0.3443], ["O", 0.3939, 0.6294, 0.3008], ["O", 0.004, 0.6208, 0.3216], ["Ca", 0.4189, 0.0676, 0.6454], ["Ca", 0.6581, 0.5952, 0.4867], ["O", 0.9167, 0.3455, 0.7336], ["Ca", 0.2149, 0.642, 0.3407], ["B", 0.1732, 0.6235, 0.5643], ["O", 0.4739, 0.2758, 0.6849], ["O", 0.8465, 0.1211, 0.485], ["Ca", 0.589, 0.8112, 0.5833], ["O", 0.4565, 0.5018, 0.8788], ["O", 0.1406, 0.4456, 0.3843], ["O", 0.5994, 0.6534, 0.7525], ["O", 0.3278, 0.5892, 0.847], ["Ca", 0.2532, 0.3576, 0.8309], ["O", 0.679, 0.4842, 0.6705], ["O", 0.0157, 0.8576, 0.6524], ["O", 0.1976, 0.1163, 0.3303], ["B", 0.1941, 0.0726, 0.3807], ["O", 0.3463, 0.956, 0.3661], ["Ca", 0.7451, 0.7826, 0.815], ["Ca", 0.9521, 0.9513, 0.3114], ["O", 0.3714, 0.3517, 0.3399], ["O", 0.6269, 0.6194, 0.5702], ["B", 0.5236, 0.288, 0.2475], ["B", 0.7109, 0.5269, 0.2553], ["B", 0.4567, 0.6152, 0.8644], ["B", 0.2761, 0.2536, 0.3096], ["Ca", 0.5673, 0.421, 0.8373], ["B", 0.9111, 0.6135, 0.4854], ["O", 0.2898, 0.73, 0.4192], ["O", 0.1379, 0.1898, 0.7582], ["B", 0.5439, 0.414, 0.6802], ["Ca", 0.8206, 0.3927, 0.3053], ["O", 0.8216, 0.8389, 0.238], ["O", 0.2626, 0.9405, 0.7833], ["O", 0.0458, 0.0725, 0.6797], ["O", 0.5085, 0.1419, 0.8629], ["Ca", 0.969, 0.9728, 0.4634], ["Ca", 0.5131, 0.2505, 0.3673], ["Ca", 0.0322, 0.4371, 0.6456], ["B", 0.3294, 0.8562, 0.5397], ["O", 0.8343, 0.9639, 0.3959], ["B", 0.4868, 0.539, 0.5815], ["O", 0.8088, 0.9922, 0.8521], ["O", 0.5117, 0.9229, 0.4116], ["Ca", 0.3357, 0.1753, 0.759], ["O", 0.9109, 0.3121, 0.2469], ["O", 0.9061, 0.3046, 0.3593], ["Ca", 0.1282, 0.5526, 0.4651], ["O", 0.8105, 0.3402, 0.6234], ["O", 0.329, 0.7914, 0.276], ["B", 0.1849, 0.0293, 0.5585], ["O", 0.0444, 0.2916, 0.8588], ["Ca", 0.7591, 0.7183, 0.691], ["B", 0.9763, 0.2213, 0.472], ["B", 0.0289, 0.108, 0.7305], ["O", 0.4083, 0.5978, 0.5808], ["O", 0.6263, 0.576, 0.2591], ["O", 0.4848, 0.5372, 0.4287], ["B", 0.5828, 0.1733, 0.817], ["O", 0.4764, 0.487, 0.6899], ["Ca", 0.2222, 0.8934, 0.4398], ["O", 0.9047, 0.7284, 0.7547], ["O", 0.6727, 0.2543, 0.4413], ["O", 0.8958, 0.057, 0.7406], ["O", 0.4818, 0.7328, 0.4562], ["O", 0.4476, 0.309, 0.2115], ["H", 0.4053, 0.7493, 0.1938], ["H", 0.7424, 0.752, 0.2472], ["H", 0.3525, 0.2573, 0.2236], ["H", 0.8839, 0.8114, 0.226], ["H", 0.3303, 0.6719, 0.8367], ["H", 0.0407, 0.3471, 0.8849], ["H", 0.8815, 0.0403, 0.8754], ["H", 0.2079, 0.0156, 0.8997]]}, "structure_after_r2scan": {"lattice_angstrom": [[11.424, 0.0, 0.0], [-5.712, 9.894, 0.0], [0.0, 0.0, 26.901]], "sites_fractional": [["W", 0.1168, 0.6132, 0.0518], ["Se", 0.7829, 0.2793, 0.9896], ["Se", 0.7841, 0.2804, 0.1144], ["W", 0.2839, 0.9469, 0.052], ["Se", 0.95, 0.6128, 0.9897], ["Se", 0.9498, 0.6128, 0.1141], ["W", 0.1156, 0.1129, 0.0514], ["Se", 0.7838, 0.7794, 0.9889], ["Se", 0.7824, 0.7783, 0.1136], ["W", 0.2823, 0.4456, 0.0509], ["Se", 0.9494, 0.1129, 0.9893], ["Se", 0.9495, 0.1124, 0.1139], ["W", 0.4487, 0.7786, 0.0521], ["Se", 0.1156, 0.4464, 0.9893], ["Se", 0.1167, 0.446, 0.1137], ["W", 0.4501, 0.2803, 0.0518], ["Se", 0.1163, 0.9457, 0.9901], ["Se", 0.1158, 0.9465, 0.1138], ["W", 0.6173, 0.6126, 0.0509], ["Se", 0.2832, 0.279, 0.9889], ["Se", 0.2815, 0.2794, 0.1129], ["W", 0.784, 0.9456, 0.0517], ["Se", 0.4495, 0.6133, 0.9896], ["Se", 0.4498, 0.6103, 0.1132], ["W", 0.6171, 0.1143, 0.0524], ["Se", 0.2834, 0.7802, 0.9897], ["Se", 0.2827, 0.7798, 0.1142], ["W", 0.7836, 0.4461, 0.0518], ["Se", 0.4511, 0.1138, 0.9905], ["Se", 0.4501, 0.1143, 0.1145], ["W", 0.9491, 0.7789, 0.0517], ["Se", 0.6171, 0.4454, 0.9891], ["Se", 0.6174, 0.4471, 0.1136], ["W", 0.9495, 0.2792, 0.0517], ["Se", 0.6161, 0.9464, 0.9905], ["Se", 0.6171, 0.9461, 0.1139], ["Ca", 0.2852, 0.2981, 0.6567], ["Ca", 0.5902, 0.145, 0.5127], ["B", 0.1218, 0.99, 0.6733], ["B", 0.7088, 0.2383, 0.6229], ["O", 0.339, 0.8488, 0.6707], ["O", 0.6465, 0.3869, 0.2475], ["O", 0.4097, 0.84, 0.8348], ["Ca", 0.2672, 0.3444, 0.4238], ["B", 0.703, 0.3872, 0.4642], ["O", 0.288, 0.1249, 0.5943], ["B", 0.4264, 0.6004, 0.4504], ["B", 0.3898, 0.1206, 0.8666], ["O", 0.1942, 0.6827, 0.6108], ["O", 0.437, 0.419, 0.5896], ["Ca", 0.7594, 0.1324, 0.4002], ["O", 0.1107, 0.3123, 0.6255], ["Ca", 0.6725, 0.4457, 0.5847], ["Ca", 0.8951, 0.8307, 0.5815], ["O", 0.2499, 0.7386, 0.5248], ["Ca", 0.2654, 0.9642, 0.2946], ["O", 0.245, 0.0294, 0.694], ["O", 0.8399, 0.6004, 0.2539], ["Ca", 0.8832, 0.1054, 0.6577], ["B", 0.7762, 0.0232, 0.5231], ["O", 0.3794, 0.8979, 0.586], ["B", 0.5297, 0.5397, 0.7475], ["Ca", 0.7235, 0.326, 0.7152], ["B", 0.3545, 0.8922, 0.8101], ["B", 0.9791, 0.4825, 0.7414], ["O", 0.7823, 0.8826, 0.6397], ["O", 0.3608, 0.2094, 0.8458], ["O", 0.7705, 0.7834, 0.3527], ["O", 0.0844, 0.5839, 0.718], ["O", 0.0341, 0.7017, 0.4591], ["O", 0.0838, 0.9204, 0.374], ["O", 0.0321, 0.8263, 0.2686], ["Ca", 0.1493, 0.8016, 0.7202], ["B", 0.9616, 0.2577, 0.2669], ["Ca", 0.6199, 0.947, 0.8712], ["O", 0.6265, 0.389, 0.5026], ["O", 0.8219, 0.5135, 0.4527], ["O", 0.0804, 0.2379, 0.4883], ["Ca", 0.4002, 0.5055, 0.2348], ["O", 0.9616, 0.3314, 0.4449], ["O", 0.4701, 0.4377, 0.7811], ["O", 0.8713, 0.6496, 0.5277], ["O", 0.1069, 0.9686, 0.5347], ["B", 0.0089, 0.3674, 0.394], ["O", 0.6068, 0.1208, 0.3465], ["O", 0.607, 0.2178, 0.5898], ["B", 0.3921, 0.7344, 0.272], ["Ca", 0.8826, 0.6635, 0.3824], ["O", 0.4465, 0.1867, 0.2775], ["O", 0.254, 0.3123, 0.2729], ["O", 0.6963, 0.4792, 0.3502], ["O", 0.1013, 0.5131, 0.5487], ["Ca", 0.9059, 0.1964, 0.7983], ["O", 0.3766, 0.97, 0.5021], ["O", 0.8423, 0.9547, 0.5301], ["B", 0.4958, 0.022, 0.3687], ["O", 0.5863, 0.2474, 0.7848], ["B", 0.8745, 0.6129, 0.7877], ["O", 0.4453, 0.7378, 0.2238], ["O", 0.3139, 0.5259, 0.478], ["O", 0.6816, 0.1419, 0.6593], ["O", 0.8188, 0.7896, 0.4384], ["O", 0.655, 0.9935, 0.5414], ["O", 0.8882, 0.5008, 0.7724], ["Ca", 0.2266, 0.4038, 0.5548], ["B", 0.4233, 0.8025, 0.4151], ["B", 0.9636, 0.6937, 0.2791], ["O", 0.6902, 0.1259, 0.8181], ["O", 0.5905, 0.7364, 0.8721], ["O", 0.2095, 0.1201, 0.4216], ["O", 0.9334, 0.14, 0.2783], ["B", 0.8086, 0.8555, 0.3966], ["O", 0.7944, 0.5909, 0.8281], ["B", 0.3041, 0.8062, 0.6252], ["O", 0.2976, 0.0056, 0.8919], ["Ca", 0.5666, 0.5808, 0.3446], ["O", 0.3904, 0.6342, 0.3011], ["O", 0.9997, 0.6323, 0.316], ["Ca", 0.439, 0.0799, 0.6454], ["Ca", 0.67, 0.6161, 0.4875], ["O", 0.9339, 0.3487, 0.7308], ["Ca", 0.1882, 0.6112, 0.3317], ["B", 0.1806, 0.6412, 0.5614], ["O", 0.4987, 0.2922, 0.6849], ["O", 0.835, 0.1427, 0.4915], ["Ca", 0.596, 0.8242, 0.5973], ["O", 0.4799, 0.4934, 0.8854], ["O", 0.1446, 0.446, 0.3893], ["O", 0.6298, 0.6678, 0.7555], ["O", 0.3523, 0.5867, 0.858], ["Ca", 0.2824, 0.3626, 0.8333], ["O", 0.6976, 0.508, 0.673], ["O", 0.0365, 0.8632, 0.6557], ["O", 0.1824, 0.1271, 0.3307], ["B", 0.1613, 0.0582, 0.3769], ["O", 0.3748, 0.0184, 0.3701], ["Ca", 0.7669, 0.7735, 0.8223], ["Ca", 0.939, 0.9595, 0.3062], ["O", 0.3721, 0.3473, 0.3506], ["O", 0.6296, 0.6369, 0.5704], ["B", 0.507, 0.2904, 0.2467], ["B", 0.6988, 0.528, 0.2543], ["B", 0.4818, 0.6092, 0.8733], ["B", 0.2738, 0.2701, 0.3163], ["Ca", 0.5899, 0.4114, 0.8438], ["B", 0.9151, 0.6269, 0.484], ["O", 0.2881, 0.7439, 0.4068], ["O", 0.1871, 0.2218, 0.7491], ["B", 0.5634, 0.4317, 0.6833], ["Ca", 0.8212, 0.4043, 0.3026], ["O", 0.8068, 0.8435, 0.2349], ["O", 0.3018, 0.9441, 0.7832], ["O", 0.0798, 0.0868, 0.6759], ["O", 0.5197, 0.1347, 0.864], ["Ca", 0.9929, 0.0018, 0.4662], ["Ca", 0.5266, 0.2684, 0.3632], ["Ca", 0.045, 0.4569, 0.6447], ["B", 0.3385, 0.8737, 0.536], ["O", 0.8598, 0.9939, 0.3972], ["B", 0.4909, 0.5559, 0.5834], ["O", 0.8337, 0.9906, 0.85], ["O", 0.5178, 0.9329, 0.3999], ["Ca", 0.3655, 0.1827, 0.7588], ["O", 0.9777, 0.3723, 0.2554], ["O", 0.9133, 0.3276, 0.3598], ["Ca", 0.1438, 0.571, 0.4628], ["O", 0.8217, 0.3635, 0.6254], ["O", 0.3282, 0.8028, 0.2837], ["B", 0.2006, 0.0481, 0.5636], ["O", 0.0676, 0.2889, 0.8564], ["Ca", 0.7979, 0.7446, 0.6962], ["B", 0.9666, 0.2389, 0.4776], ["B", 0.0709, 0.1329, 0.7262], ["O", 0.4116, 0.614, 0.5864], ["O", 0.6167, 0.5802, 0.2582], ["O", 0.4937, 0.54, 0.4309], ["B", 0.6024, 0.1708, 0.8197], ["O", 0.4887, 0.4951, 0.6963], ["Ca", 0.2277, 0.9037, 0.4349], ["O", 0.9308, 0.731, 0.7611], ["O", 0.669, 0.2714, 0.4389], ["O", 0.9411, 0.0837, 0.739], ["O", 0.4807, 0.7379, 0.4397], ["O", 0.4344, 0.3177, 0.2106], ["H", 0.4401, 0.8018, 0.202], ["H", 0.7265, 0.7563, 0.2431], ["H", 0.3396, 0.2615, 0.2202], ["H", 0.8724, 0.8169, 0.2258], ["H", 0.3568, 0.67, 0.8469], ["H", 0.0611, 0.3383, 0.8842], ["H", 0.9127, 0.0466, 0.8698], ["H", 0.2099, 0.9982, 0.8923]]}, "definitions": "The barrier for holes is the channel's valence edge less the insulator's, and that for electrons is the insulator's conduction edge less the channel's. By our own rule, the glass's valence edge passes over one filled level for every 20 anions, which in oxides usually puts it 0.2 to 0.7 eV under the highest, and with nitrogen can put it further. Its conduction edge passes over up to as many empty levels that are spread over fewer than ten atoms.", "run_times": ["r²SCAN and HSE06 on the channel in our DFT code, 2 runs (3 to 12 atoms): 24 to 45 s each on 16 vCPUs (AMD EPYC, Intel Xeon).", "melt, quench and vibrations of the glass with PET-MAD, 6 runs (126 atoms): 2,785 to 2,914 s each on 4 vCPUs (AMD EPYC).", "r²SCAN relaxation of the glass in our DFT code, 6 runs (126 atoms): 351 to 1,269 s each on 16 vCPUs (AMD EPYC).", "levels of the glass in our DFT code, once with HSE06 and twice with dielectric-dependent PBE0, 6 runs (126 atoms): 346 to 601 s each on 16 vCPUs (AMD EPYC, Intel Xeon).", "melt and quench of the film with PET-MAD, 16 runs (156 atoms): 1,121 to 3,226 s each on 4 vCPUs (AMD EPYC, Intel Xeon).", "relaxation of the sheet on the film with PET-MAD and D3, 16 runs (192 atoms): 488 to 885 s each on 4 vCPUs (AMD EPYC).", "r²SCAN+rVV10 relaxation of the stack in our DFT code, 16 runs (192 atoms): 88 to 141 s each on 16 vCPUs (AMD EPYC)."]}